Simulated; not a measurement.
{"molecule": "InMe2(nBu)", "what": "The cross section and rate for the ionisation of butyldimethylindium by electrons, with its polarisability, in the gas", "formula": "C6H15In", "ligands": {"Me": "methyl", "nBu": "butyl"}, "about": "Each species is calculated as one molecule in vacuum, in its lowest form found. Molecules are chosen to fill series, and some have never been made.", "series": ["The ions of MMe2(nBu), in the gas", "The ions of InMe2X, in the gas"], "method": {"structure": "The lowest form found of the neutral, a singlet, from starts that the learned potential OrbMol-v2 proposed. It was relaxed in ωB97X-D3(BJ), in PySCF.", "cross_section": "The binary-encounter-Bethe (BEB) model of Kim and Rudd (Phys. Rev. A 50, 3954), a formula with no fitted constant, on the binding and kinetic energies of Hartree–Fock orbitals from PySCF 2.15.1. Those are in def2-TZVP. The level with the largest share (100%) of the orbital that ωB97X-D3(BJ)'s ion lacks is moved to ωB97M-V's vertical ionisation energy, as is any that lies above that, and the others keep Hartree–Fock's energies, which are often too deep. The rates depend strongly on those levels, so they're rougher than the peak. It's the total over all the ions that a collision gives, but leaves out excitation followed by autoionisation. Orbitals of like energies are listed together. Atoms beyond Ne have that basis uncontracted, and SBKJC core potentials, after Huo and Kim (Chem. Phys. Lett. 319, 576). Ionisation from those cores is left out.", "on_G₀W₀'s_levels": "The same sum, on ωB97X-D3(BJ)'s orbitals in that basis, with their binding energies from PySCF's G₀W₀ (density-fitted, by analytic continuation), and with no level moved. Each estimates a band of the photoelectron spectrum, without spin–orbit coupling, though beyond about 20 eV a real band often breaks up into satellites. Levels that DFT puts deeper than 40 eV only keep DFT's energies, and are marked so. A level's make-up is Löwdin's, in the free atoms' orbitals.", "dipole_and_polarisability": "ωB97M-V without its VV10 term, in PySCF, with all electrons in x2c-TZVPPall and diffuse functions. The polarisability is the electronic part alone, from the dipole in small static fields."}, "checks_against_measurements": ["On 13 measured peak cross sections of main-group molecules (etchants, CO2 and halides of Si, Ga, Ge and Sn), BEB on Hartree–Fock's levels is off by a mean of 1.54 Å² (20.6%), and it misses the limits that were set beforehand (20% in values, 50% in their differences, and 85% of those with the right sign). Its mean signed error is -9.8%, and its largest is 3.71 Å². Its differences between related molecules are 38% off, and 10 of the 11 that are clearly not zero have the right sign. On those 13, BEB on G₀W₀'s levels is off by 22.7%, and misses the limits too. On 7 more (alcohols, oxides of nitrogen and C2H2), which are too few to judge, the two are off by 12.5% and 20.6%, or 16.1% and 19.5% with a rough value for SiMe4.", "The rates, and the cross sections away from the peak, aren't checked.", "On 240 measured photoelectron bands up to 20 eV, of 50 small closed-shell molecules with no metal (matched in order), G₀W₀ is off by a mean of 0.24 eV (1.6%) and at most 1.0 eV, which passes the limit of 3% that was set beforehand. On 58 measured first bands of closed shells, many with heavy atoms, G₀W₀ is off by a mean of 0.15 eV (1.3%) and at most 0.5 eV, which passes the limit of 3% that was set beforehand. Radicals' aren't checked.", "On 16 measured polarisabilities (of hydrides, halides, three metallocenes and OsO4), ωB97M-V is off by a mean of 0.31 Å³ (3.6%), which passes the limit of 6% that was set beforehand, as do its trends. It had no case like this one, so this counts as unchecked."], "vertical_ionisation_energy_eV": {"ωB97M-V": 8.56, "PBE0-D3(BJ)": 8.31, "r²SCAN-D4": 8.15, "B2GP-PLYP-D3(BJ)": 8.46, "CCSD(T)": 8.59}, "Hartree–Fock_orbitals_[binding_eV,kinetic_eV,electrons]": [[9.2, 32.8, 2, "moved to the ionisation energy"], [9.7, 31.7, 2], [12.4, 34.0, 2], [12.6, 30.3, 2], [12.9, 30.2, 2], [13.1, 26.1, 2], [13.7, 28.6, 2], [14.4, 25.5, 8], [15.0, 25.8, 2], [15.6, 27.6, 4], [17.2, 22.7, 2], [21.1, 32.2, 2], [22.9, 37.2, 2], [24.3, 41.1, 4], [26.1, 50.8, 2], [27.2, 107.3, 4], [27.2, 118.3, 6], [29.0, 35.9, 2], [96.5, 89.6, 6], [143.8, 59.7, 2], [304.9, 435.9, 12]], "BEB_cross_section_Å²": {"10 eV": 0.324, "12 eV": 0.999, "15 eV": 2.8, "20 eV": 7.52, "30 eV": 14.2, "50 eV": 19.8, "70 eV": 21.0, "100 eV": 20.5, "200 eV": 16.3, "500 eV": 9.67, "1000 eV": 5.9}, "its_peak": {"eV": 74, "Å²": 21.0}, "BEB_rate_coefficient_for_Maxwellian_electrons_m³_per_s": {"kT = 2 eV": {"value": 5.8e-16, "with_the_methods'_highest_and_lowest_ionisation_energies": [5.7e-16, 6.8e-16]}, "kT = 3 eV": {"value": 4.3e-15, "with_the_methods'_highest_and_lowest_ionisation_energies": [4.3e-15, 4.7e-15]}, "kT = 5 eV": {"value": 2.7e-14, "with_the_methods'_highest_and_lowest_ionisation_energies": [2.7e-14, 2.9e-14]}, "kT = 10 eV": {"value": 1.4e-13, "with_the_methods'_highest_and_lowest_ionisation_energies": [1.4e-13, 1.5e-13]}}, "on_G₀W₀'s_levels": {"G₀W₀_levels_[binding_eV,kinetic_eV,electrons,make-up]": [[8.7, 34.0, 2, "72% C 2p"], [9.2, 33.0, 2, "77% C 2p"], [11.7, 32.7, 4, "64% C 2p, 33% H 1s"], [12.2, 31.6, 2, "62% C 2p, 36% H 1s"], [12.7, 28.2, 4, "58% C 2p, 26% H 1s"], [13.5, 26.1, 8, "58% C 2p, 38% H 1s"], [14.0, 26.0, 2, "63% C 2p, 29% H 1s"], [14.4, 29.4, 2, "74% C 2p, 20% H 1s"], [14.7, 27.2, 2, "69% C 2p, 26% H 1s"], [16.0, 23.1, 2, "67% C 2p, 27% H 1s"], [19.0, 33.1, 2, "34% H 1s, 33% C 2p"], [20.3, 38.9, 2, "41% C 2s, 32% H 1s"], [21.3, 45.8, 4, "43% C 2s, 35% H 1s"], [22.8, 66.5, 2, "35% In 4d, 34% C 2s"], [23.6, 93.5, 2, "70% In 4d"], [23.6, 120.5, 4, "99% In 4d"], [23.7, 102.0, 4, "80% In 4d"], [25.1, 36.1, 2, "63% C 2s, 23% H 1s"], [84.3, 89.9, 6, "100% In 4p", "DFT's"], [127.5, 60.5, 2, "98% In 4s", "DFT's"], [279.1, 435.5, 12, "99% C 1s", "DFT's"]], "BEB_cross_section_Å²": {"10 eV": 0.357, "12 eV": 1.09, "15 eV": 3.64, "20 eV": 8.94, "30 eV": 16.4, "50 eV": 22.3, "70 eV": 23.5, "100 eV": 22.7, "200 eV": 18.0, "500 eV": 10.6, "1000 eV": 6.45}, "its_peak": {"eV": 72, "Å²": 23.5}, "BEB_rate_coefficient_for_Maxwellian_electrons_m³_per_s": {"kT = 2 eV": 6.8e-16, "kT = 3 eV": 5.2e-15, "kT = 5 eV": 3.3e-14, "kT = 10 eV": 1.7e-13}, "agreement": "Its first level, at 8.74 eV, is 2% above ωB97M-V's vertical ionisation energy without its spin–orbit shift. Its peak is 11% above that on Hartree–Fock's levels, and its rate at kT = 3 eV is 20% above theirs."}, "in_ωB97M-V": {"dipole_moment_D": 0.29, "mean_polarisability_Å³": 17.1}, "atoms_in_ωB97X-D3(BJ)_Å": "In 0.000 0.000 0.000; C 1.705 -0.666 1.134; H 1.912 0.034 1.960; H 1.501 -1.650 1.587; H 2.611 -0.749 0.516; C -1.915 0.157 0.979; H -2.690 0.556 0.308; H -2.242 -0.838 1.324; H -1.856 0.805 1.868; C -3.033 -1.369 -3.464; C -1.711 -1.138 -2.735; C -1.211 0.306 -2.814; C 0.125 0.514 -2.095; H -2.940 -1.131 -4.536; H -3.829 -0.728 -3.050; H -3.366 -2.416 -3.380; H -0.935 -1.811 -3.144; H -1.831 -1.423 -1.671; H -1.135 0.593 -3.881; H -1.980 0.970 -2.379; H 0.452 1.566 -2.176; H 0.920 -0.086 -2.570", "run_times": ["ωB97X-D3(BJ) relaxations of a neutral species, with its vibrations, and its single points in four functionals and with spin–orbit coupling, and its ions at that structure, its Hartree–Fock orbitals and its dipole in small fields, in PySCF (22 atoms): 875 s on 8 vCPUs (AMD EPYC).", "ωB97X-D3(BJ) single points of a neutral and its cation, with the neutral's Hartree–Fock orbitals and G0W0 levels, in PySCF (22 atoms): 87 s on 8 vCPUs (AMD EPYC)."]}